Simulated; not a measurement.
{"series": "The ions of B(NEtMe)X2, in the gas", "what_changes": "the ligand X", "about": "These values are gathered from the members' own records, and the series may have further members that aren't given here. A pair of members is compared in the methods that have both. The methods disagree on it if two put it in opposite orders, each by more than any stated margin, and it's otherwise too close to tell if one is within that margin. Signs are counted likewise. A percentage is null where the mean size is within the margin. Agreement between methods doesn't show that they're right.", "quantities": [{"quantity": "the vertical ionisation energy, in eV", "methods_and_checks": ["Single points in PySCF, in a triple-zeta basis with diffuse functions (quadruple zeta for CCSD(T)), on ωB97X-D3(BJ) structures, with a shared spin–orbit shift and, unless the value is vertical, zero-point energy. A member may never have been made. The check that follows covers only the members that are marked as within it. On 58 measured vertical ionisation energies of main-group molecules (all closed-shell, and mostly halides, hydrides and organics), ωB97M-V is off by a mean of 0.14 eV (1.3%), which passes the limit of 3% that was set beforehand, as do its trends."], "members": [{"member": "BH2(NEtMe) (X = H)", "note": "It's within the check.", "ωB97M-V": 9.48, "PBE0-D3(BJ)": 9.35, "r²SCAN-D4": 9.27, "B2GP-PLYP-D3(BJ)": 9.49, "CCSD(T)": 9.61}, {"member": "BMe2(NEtMe) (X = Me)", "note": "It's within the check.", "ωB97M-V": 8.83, "PBE0-D3(BJ)": 8.66, "r²SCAN-D4": 8.55, "B2GP-PLYP-D3(BJ)": 8.85, "CCSD(T)": 8.97}, {"member": "BCl2(NEtMe) (X = Cl)", "note": "It's within the check.", "ωB97M-V": 9.43, "PBE0-D3(BJ)": 9.25, "r²SCAN-D4": 9.09, "B2GP-PLYP-D3(BJ)": 9.46, "CCSD(T)": 9.57}], "agreement": {"margin": 0.05, "all methods": {"on_each_member's_sign": {"agree": 3, "disagree": 0}, "on_each_pair's_order": {"agree": 2, "disagree": 0, "too_close_to_tell": 1}}, "PBE0-D3(BJ) against ωB97M-V": {"on_each_member's_sign": {"agree": 3, "disagree": 0}, "on_each_pair's_order": {"agree": 2, "disagree": 0, "too_close_to_tell": 1}, "mean_difference": -0.16, "mean_absolute_difference_as_percent_of_the_mean_size": 1.7, "mean_absolute_difference_in_changes_between_members_as_percent_of_their_mean_size": 7.7}, "r²SCAN-D4 against ωB97M-V": {"on_each_member's_sign": {"agree": 3, "disagree": 0}, "on_each_pair's_order": {"agree": 2, "disagree": 0, "too_close_to_tell": 1}, "mean_difference": -0.277, "mean_absolute_difference_as_percent_of_the_mean_size": 3.0, "mean_absolute_difference_in_changes_between_members_as_percent_of_their_mean_size": 20.0}, "B2GP-PLYP-D3(BJ) against ωB97M-V": {"on_each_member's_sign": {"agree": 3, "disagree": 0}, "on_each_pair's_order": {"agree": 2, "disagree": 0, "too_close_to_tell": 1}, "mean_difference": 0.02, "mean_absolute_difference_as_percent_of_the_mean_size": 0.2, "mean_absolute_difference_in_changes_between_members_as_percent_of_their_mean_size": 3.1}, "CCSD(T) against ωB97M-V": {"on_each_member's_sign": {"agree": 3, "disagree": 0}, "on_each_pair's_order": {"agree": 2, "disagree": 0, "too_close_to_tell": 1}, "mean_difference": 0.137, "mean_absolute_difference_as_percent_of_the_mean_size": 1.5, "mean_absolute_difference_in_changes_between_members_as_percent_of_their_mean_size": 1.5}}}, {"quantity": "the adiabatic ionisation energy, in eV", "methods_and_checks": ["Single points in PySCF, in a triple-zeta basis with diffuse functions (quadruple zeta for CCSD(T)), on ωB97X-D3(BJ) structures, with a shared spin–orbit shift and, unless the value is vertical, zero-point energy. A member may never have been made. Each ion has the lowest form that any start reached. Other isomers weren't searched for, and may lie lower. The check that follows covers only the members that are marked as within it. On 34 measured adiabatic ionisation energies of main-group molecules (mostly small hydrides, halides and alkyls, and none of Ga, In, Sn or Zn), ωB97M-V is off by a mean of 0.16 eV (1.6%), which passes the limit of 3% that was set beforehand, as do its trends."], "members": [{"member": "BH2(NEtMe) (X = H)", "ωB97M-V": 9.02, "PBE0-D3(BJ)": 8.88, "r²SCAN-D4": 8.77, "B2GP-PLYP-D3(BJ)": 9.01, "CCSD(T)": 9.13}, {"member": "BMe2(NEtMe) (X = Me)", "ωB97M-V": 8.29, "PBE0-D3(BJ)": 8.11, "r²SCAN-D4": 7.97, "B2GP-PLYP-D3(BJ)": 8.28, "CCSD(T)": 8.42}, {"member": "BCl2(NEtMe) (X = Cl)", "ωB97M-V": 8.98, "PBE0-D3(BJ)": 8.83, "r²SCAN-D4": 8.7, "B2GP-PLYP-D3(BJ)": 8.99, "CCSD(T)": 9.1}], "agreement": {"margin": 0.05, "all methods": {"on_each_member's_sign": {"agree": 3, "disagree": 0}, "on_each_pair's_order": {"agree": 2, "disagree": 0, "too_close_to_tell": 1}}, "PBE0-D3(BJ) against ωB97M-V": {"on_each_member's_sign": {"agree": 3, "disagree": 0}, "on_each_pair's_order": {"agree": 2, "disagree": 0, "too_close_to_tell": 1}, "mean_difference": -0.157, "mean_absolute_difference_as_percent_of_the_mean_size": 1.8, "mean_absolute_difference_in_changes_between_members_as_percent_of_their_mean_size": 5.5}, "r²SCAN-D4 against ωB97M-V": {"on_each_member's_sign": {"agree": 3, "disagree": 0}, "on_each_pair's_order": {"agree": 2, "disagree": 0, "too_close_to_tell": 1}, "mean_difference": -0.283, "mean_absolute_difference_as_percent_of_the_mean_size": 3.2, "mean_absolute_difference_in_changes_between_members_as_percent_of_their_mean_size": 9.6}, "B2GP-PLYP-D3(BJ) against ωB97M-V": {"on_each_member's_sign": {"agree": 3, "disagree": 0}, "on_each_pair's_order": {"agree": 2, "disagree": 0, "too_close_to_tell": 1}, "mean_difference": -0.00333, "mean_absolute_difference_as_percent_of_the_mean_size": 0.1, "mean_absolute_difference_in_changes_between_members_as_percent_of_their_mean_size": 2.7}, "CCSD(T) against ωB97M-V": {"on_each_member's_sign": {"agree": 3, "disagree": 0}, "on_each_pair's_order": {"agree": 2, "disagree": 0, "too_close_to_tell": 1}, "mean_difference": 0.12, "mean_absolute_difference_as_percent_of_the_mean_size": 1.4, "mean_absolute_difference_in_changes_between_members_as_percent_of_their_mean_size": 2.7}}}, {"quantity": "the peak of the total cross section for ionisation by electrons, in Å²", "methods_and_checks": ["The binary-encounter-Bethe (BEB) model, on PySCF's Hartree–Fock orbitals with its threshold moved to DFT's ionisation energy, or on G₀W₀'s levels from ωB97X-D3(BJ). Both have core potentials beyond Ne. On 13 measured peak cross sections of main-group molecules (etchants, CO2 and halides of Si, Ga, Ge and Sn), BEB on Hartree–Fock's levels is off by a mean of 1.54 Å² (20.6%), and it misses the limits that were set beforehand (20% in values, 50% in their differences, and 85% of those with the right sign). On those 13, BEB on G₀W₀'s levels is off by 22.7%, and misses the limits too. On 7 more (alcohols, oxides of nitrogen and C2H2), which are too few to judge, the two are off by 12.5% and 20.6%, or 16.1% and 19.5% with a rough value for SiMe4."], "members": [{"member": "BH2(NEtMe) (X = H)", "BEB on Hartree–Fock's levels": 12.5, "BEB on G₀W₀'s levels": 13.7}, {"member": "BMe2(NEtMe) (X = Me)", "BEB on Hartree–Fock's levels": 17.9, "BEB on G₀W₀'s levels": 19.8}, {"member": "BCl2(NEtMe) (X = Cl)", "BEB on Hartree–Fock's levels": 17.4, "BEB on G₀W₀'s levels": 19.4}], "agreement": {"BEB on G₀W₀'s levels against BEB on Hartree–Fock's levels": {"on_each_member's_sign": {"agree": 3, "disagree": 0}, "on_each_pair's_order": {"agree": 3, "disagree": 0}, "mean_difference": 1.7, "mean_absolute_difference_as_percent_of_the_mean_size": 10.7, "mean_absolute_difference_in_changes_between_members_as_percent_of_their_mean_size": 14.8}}}, {"quantity": "the mean static electronic polarisability, in Å³", "methods_and_checks": ["ωB97M-V without its VV10 term, in PySCF, with all electrons in x2c-TZVPPall and diffuse functions. The polarisability is the electronic part alone, from the dipole in small static fields. The check that follows covers only the members that are marked as within it. On 16 measured polarisabilities (of hydrides, halides, three metallocenes and OsO4), ωB97M-V is off by a mean of 0.31 Å³ (3.6%), which passes the limit of 6% that was set beforehand, as do its trends."], "members": [{"member": "BH2(NEtMe) (X = H)", "ωB97M-V": 9.48}, {"member": "BMe2(NEtMe) (X = Me)", "ωB97M-V": 13.0}, {"member": "BCl2(NEtMe) (X = Cl)", "ωB97M-V": 13.1}]}]}